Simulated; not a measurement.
{"material": "Pt₃Sn(111) on InTaO₄(010) (wolframite structure)", "family": "metal films on oxides and halides", "design": {"metal": "Pt3Sn(111)", "substrate": "InTaO4(010)"}, "interface": "Pt₃Sn(111) on InTaO₄(010) (wolframite structure)", "metal_structure": "L1₂", "model": "A clean film on a clean face, at 0 K. It is strained to a common cell with at least six of its atoms to a layer, and never to a smaller one or a multiple of that, even where the two lattices match, so it usually meets the face at many different sites. The work of adhesion is the work to part them, or twice the metal's surface energy if that is less. The contact angle follows from it by the Young–Dupré equation.", "method": "r²SCAN+rVV10 with PAW at 450 eV, in the DFT code. The learned potential PET-MAD searched for the face's reconstruction and the film's placing, and DFT relaxed the lowest that it found, with the ceramic's lower half held and the film's outer layers rigid. There is no dipole correction. Each material's crystal and surface energy, and an insulator's band edges, were calculated once beforehand, and aren't among this design's timed runs.", "check_against_measurements": {"summary": "The work of adhesion was compared with published wetting, mostly read at second hand (Harding 1970, Ogino 1973, Li 1992, Gladkikh 2015, and others). Nearly all is of liquid drops, whose works were divided by 0.78, the median ratio of the liquids' measured tensions to the calculated surface energies. On 46 pairs, changes were 0.73 J/m² off, against 0.84 for predicting none, but changes of substrate alone were no better than predicting none, and Fe, Co and Ni on silica came out about 1 J/m² too low. So the least change is supported only for a change of metal. A single contact angle, fitted to all pairs, does better, at 0.60. Pairs that reacted in the laboratory were left out, though some are allowed here, such as Ti on MgO. The angle was not scored, and the height and the barrier are unchecked. Three pairs that were found later, on Y₂O₃ and BaTiO₃, were missed by 0.4 to 0.6 J/m², and leave those figures nearly as they are. Only 16 of the listed crystals were compared, so the rest are unchecked, as are films of Sb, Bi and compounds.", "properties": {"work of adhesion": {"bar": "missed, with an error in a change of 0.73 J/m² where at most 0.45 was allowed, and 73% of signs right where 80% were needed", "least_change_taken_as_resolved": "0.8 J/m²"}}, "failed": {"a work of adhesion's change between two substrates": "an error in a change of 0.68 J/m², against a bar of 0.45 and 0.60 for predicting no change"}}, "known_limit": "The work to part is the strained film's, while the metal's surface energy is the unstrained one. The contact angle, the cap on the work of adhesion and any interface energy therefore mix the two, and may be biased where the strain changes the film's area by over 5%, as it does in this cell. The size of that bias wasn't calculated.", "warnings": ["There is no Hubbard U, and no spin unless the metal is a magnet, so electrons that pass to the oxide's cations are poorly described.", "The film is perfectly ordered, and none of its elements is let gather at a face. Its contact angle is only formal."], "work_of_adhesion_J_per_m2": 1.38, "work_to_part_J_per_m2": 1.38, "work_to_part_before_sides_relax_J_per_m2": 2.18, "work_to_part_by_PET_MAD_J_per_m2": 0.85, "contact_angle_degrees": 101, "metal_surface_energy_J_per_m2": 1.71, "ceramic_surface_energy_mean_of_both_faces_J_per_m2": 1.17, "first_layer_above_highest_ceramic_atom_angstrom": 2.09, "first_layer_to_nearest_ceramic_atom": {"Pt–O": {"least_angstrom": 2.2, "mean_angstrom": 2.86}, "Pt–In": {"least_angstrom": 2.62, "mean_angstrom": 3.13}, "Pt–Ta": {"least_angstrom": 3.49, "mean_angstrom": 4.25}, "Sn–O": {"least_angstrom": 2.14, "mean_angstrom": 2.16}, "Sn–In": {"least_angstrom": 3.28, "mean_angstrom": 3.55}, "Sn–Ta": {"least_angstrom": 3.23, "mean_angstrom": 3.53}}, "in_the_top_angstrom_of_a_cell_of_the_bare_face": "2 O and 1 In", "area_angstrom2": 149.4, "film_principal_strains": [0.054, 0.018], "angle_as_laid_between_film_shortest_in_plane_bond_and_face_shortest_repeat_degrees": 0.0, "k_mesh": [3, 2, 1], "electron_barrier_with_HSE06_edges_eV": 2.22, "ceramic_HSE06_gap_on_its_mesh_eV": 5.46, "barrier_range_over_the_middle_atoms_eV": 0.28, "barrier_definition": "The bulk's HSE06 conduction edge, lined up on the electrostatic potential at the slab's middle atoms, less the slab's r²SCAN+rVV10 Fermi level. The range is the span of those atoms' line-ups. That span is between single sites of a thin, relaxed slab, and isn't the mean's error. In 173 test designs the innermost atoms alone moved the mean by at most about 0.25 eV.", "bulk_HSE06_and_r2SCAN_edges_seconds_on_16_CPUs": 35, "crystals": ["InTaO₄ is indexed in P2/c, with a = 4.831 Å, b = 5.777 Å, c = 5.155 Å, β = 91.3°, as DFT relaxed it. It started from the Crystallography Open Database's entry 4329321, which PET-MAD relaxed first.", "Pt₃Sn is indexed in Pm-3m, with a = 4.010 Å, as DFT relaxed it. It started from the Crystallography Open Database's entry 1523555, which PET-MAD relaxed first."], "structure_relaxed_by_PET_MAD": {"cell_angstrom": [[-10.31, 0.0, 0.0], [-4.826, -14.489, 0.0], [0.0, 0.0, 30.285]], "elements": ["O", "O", "O", "O", "O", "O", "O", "O", "O", "O", "O", "O", "In", "In", "In", "In", "In", "In", "Ta", "Ta", "Ta", "Ta", "Ta", "Ta", "O", "O", "O", "O", "O", "O", "O", "O", "O", "O", "O", "O", "O", "O", "O", "O", "O", "O", "O", "O", "O", "O", "O", "O", "Ta", "Ta", "Ta", "Ta", "Ta", "Ta", "In", "In", "In", "In", "In", "In", "O", "O", "O", "O", "O", "O", "O", "O", "O", "O", "O", "O", "O", "O", "O", "O", "O", "O", "O", "O", "O", "O", "O", "O", "In", "In", "In", "In", "In", "In", "Ta", "Ta", "Ta", "Ta", "Ta", "Ta", "O", "O", "O", "O", "O", "O", "O", "O", "O", "O", "O", "O", "O", "O", "O", "O", "O", "O", "O", "O", "O", "O", "O", "O", "Ta", "Ta", "Ta", "Ta", "Ta", "Ta", "In", "In", "In", "In", "In", "In", "O", "O", "O", "O", "O", "O", "O", "O", "O", "O", "O", "O", "Pt", "Pt", "Pt", "Pt", "Pt", "Pt", "Pt", "Pt", "Pt", "Pt", "Pt", "Pt", "Pt", "Pt", "Pt", "Sn", "Sn", "Sn", "Sn", "Sn", "Pt", "Pt", "Pt", "Pt", "Pt", "Pt", "Pt", "Pt", "Pt", "Pt", "Pt", "Pt", "Pt", "Pt", "Pt", "Sn", "Sn", "Sn", "Sn", "Sn", "Pt", "Pt", "Pt", "Pt", "Pt", "Pt", "Pt", "Pt", "Pt", "Pt", "Pt", "Pt", "Pt", "Pt", "Pt", "Sn", "Sn", "Sn", "Sn", "Sn", "Pt", "Pt", "Pt", "Pt", "Pt", "Pt", "Pt", "Pt", "Pt", "Pt", "Pt", "Pt", "Pt", "Pt", "Pt", "Sn", "Sn", "Sn", "Sn", "Sn"], "positions_angstrom": [[-7.229, -8.403, 5.5], [-12.384, -8.403, 5.5], [-7.339, -3.574, 5.5], [-2.184, -3.574, 5.5], [-7.12, -13.233, 5.5], [-12.275, -13.233, 5.5], [-5.326, -6.083, 5.501], [-10.48, -6.083, 5.501], [-5.435, -1.253, 5.501], [-10.59, -1.253, 5.501], [-5.216, -10.913, 5.501], [-10.371, -10.913, 5.501], [-8.8, -9.658, 6.025], [-3.645, -9.658, 6.025], [-8.909, -4.828, 6.025], [-3.754, -4.828, 6.025], [-8.69, -14.488, 6.025], [-13.845, -14.488, 6.025], [-6.278, -7.243, 6.626], [-11.432, -7.243, 6.626], [-6.387, -2.413, 6.626], [-1.232, -2.413, 6.626], [-6.168, -12.073, 6.626], [-11.323, -12.073, 6.626], [-9.848, -8.306, 7.151], [-4.694, -8.306, 7.151], [-9.958, -3.476, 7.151], [-4.803, -3.476, 7.151], [-9.739, -13.135, 7.151], [-4.584, -13.135, 7.151], [-7.862, -6.182, 7.151], [-2.707, -6.182, 7.151], [-7.971, -1.352, 7.151], [-2.816, -1.352, 7.151], [-7.752, -11.011, 7.151], [-12.907, -11.011, 7.151], [-5.321, -6.201, 8.292], [-10.476, -6.201, 8.292], [-5.431, -1.372, 8.292], [-10.586, -1.372, 8.292], [-5.212, -11.031, 8.292], [-10.367, -11.031, 8.292], [-7.236, -8.287, 8.292], [-12.391, -8.287, 8.292], [-7.345, -3.458, 8.292], [-2.19, -3.458, 8.292], [-7.126, -13.117, 8.292], [-12.281, -13.117, 8.292], [-8.856, -7.245, 8.741], [-3.701, -7.245, 8.741], [-8.966, -2.415, 8.741], [-3.811, -2.415, 8.741], [-8.747, -12.075, 8.741], [-13.902, -12.075, 8.741], [-6.224, -9.66, 9.555], [-11.379, -9.66, 9.555], [-6.334, -4.83, 9.555], [-11.489, -4.83, 9.555], [-1.289, -0.0, 9.555], [-6.443, -0.0, 9.555], [-8.106, -5.992, 9.925], [-2.951, -5.992, 9.925], [-8.215, -1.162, 9.925], [-3.06, -1.162, 9.925], [-7.996, -10.822, 9.925], [-13.151, -10.822, 9.925], [-9.608, -8.497, 9.925], [-4.453, -8.497, 9.925], [-9.717, -3.668, 9.925], [-4.562, -3.668, 9.925], [-9.498, -13.327, 9.925], [-14.653, -13.327, 9.925], [-7.01, -8.501, 11.304], [-12.193, -8.494, 11.309], [-7.14, -3.665, 11.297], [-1.995, -3.656, 11.3], [-6.916, -13.325, 11.338], [-12.08, -13.333, 11.329], [-5.521, -5.993, 11.296], [-10.694, -5.984, 11.3], [-5.638, -1.155, 11.311], [-0.5, -1.15, 11.327], [-5.42, -10.823, 11.338], [-10.572, -10.825, 11.322], [-8.793, -9.657, 11.605], [-3.645, -9.659, 11.625], [-8.912, -4.831, 11.586], [-3.76, -4.828, 11.597], [-3.869, 0.007, 11.626], [-9.024, -0.007, 11.617], [-6.222, -7.266, 12.505], [-11.468, -7.224, 12.5], [-6.375, -2.426, 12.494], [-1.265, -2.413, 12.512], [-6.17, -12.072, 12.536], [-11.325, -12.075, 12.516], [-9.814, -8.288, 12.86], [-4.59, -8.262, 12.924], [-9.923, -3.469, 12.865], [-4.741, -3.452, 12.866], [-9.688, -13.114, 12.92], [-4.522, -13.12, 12.933], [-7.887, -6.174, 12.873], [-2.779, -6.169, 12.902], [-8.035, -1.395, 12.894], [-2.898, -1.365, 12.943], [-7.817, -11.033, 12.916], [-12.969, -11.037, 12.909], [-5.389, -6.19, 14.154], [-10.492, -6.158, 14.086], [-5.496, -1.401, 14.14], [-10.648, -1.408, 14.132], [-5.272, -11.017, 14.176], [-10.434, -11.03, 14.158], [-7.185, -8.316, 14.052], [-12.339, -8.206, 14.153], [-7.293, -3.507, 14.11], [-2.143, -3.473, 14.14], [-7.068, -13.116, 14.172], [-12.23, -13.122, 14.168], [-8.834, -7.213, 14.325], [-3.696, -7.141, 14.521], [-8.97, -2.484, 14.392], [-3.831, -2.457, 14.468], [-8.748, -12.036, 14.472], [-13.904, -12.085, 14.467], [-6.263, -9.633, 15.476], [-11.357, -9.591, 15.436], [-6.479, -4.864, 15.547], [-11.423, -4.831, 15.498], [-6.127, -14.54, 15.445], [-11.268, -14.512, 15.47], [-8.142, -6.225, 15.794], [-2.976, -5.918, 15.766], [-8.333, -1.236, 15.672], [-3.186, -1.326, 15.817], [-8.114, -10.848, 15.764], [-13.187, -10.798, 15.682], [-9.524, -8.448, 15.604], [-4.388, -8.372, 15.756], [-9.554, -3.746, 15.669], [-4.576, -3.745, 15.646], [-9.387, -13.31, 15.736], [-4.27, -13.247, 15.776], [-16.654, -11.918, 18.134], [-21.642, -9.103, 18.052], [-21.117, -20.586, 17.987], [-16.685, -17.954, 17.951], [-21.475, -14.884, 18.07], [-16.303, -14.87, 18.037], [-21.606, -12.026, 18.131], [-16.904, -8.896, 17.988], [-26.193, -20.643, 17.981], [-21.568, -17.767, 18.054], [-24.478, -13.19, 17.922], [-19.141, -10.578, 17.958], [-14.33, -8.134, 17.877], [-24.34, -18.467, 17.83], [-18.854, -16.051, 17.953], [-19.08, -13.342, 17.822], [-13.61, -10.622, 17.799], [-19.22, -7.643, 17.527], [-19.03, -19.039, 17.533], [-23.954, -15.898, 17.763], [-19.849, -11.986, 20.275], [-14.907, -9.087, 20.289], [-24.767, -20.658, 20.25], [-19.682, -17.785, 20.173], [-14.641, -14.892, 20.253], [-19.802, -14.886, 20.281], [-14.745, -11.931, 20.257], [-19.918, -9.048, 20.231], [-19.62, -20.679, 20.235], [-24.963, -17.748, 20.285], [-17.286, -13.493, 20.287], [-22.517, -10.486, 20.313], [-17.428, -7.484, 20.244], [-17.138, -19.329, 20.256], [-22.371, -16.299, 20.286], [-22.583, -13.426, 20.168], [-17.432, -10.457, 20.222], [-12.434, -7.614, 20.031], [-22.454, -19.187, 20.079], [-17.253, -16.35, 20.199], [-18.122, -14.887, 22.47], [-23.343, -11.989, 22.47], [-18.254, -9.091, 22.47], [-17.991, -20.682, 22.47], [-23.212, -17.785, 22.47], [-18.188, -11.989, 22.47], [-13.099, -9.091, 22.47], [-23.146, -20.682, 22.47], [-18.057, -17.785, 22.47], [-23.277, -14.887, 22.47], [-20.733, -13.438, 22.47], [-15.644, -10.54, 22.47], [-20.864, -7.642, 22.47], [-20.601, -19.234, 22.47], [-15.512, -16.336, 22.47], [-15.578, -13.438, 22.47], [-20.798, -10.54, 22.47], [-15.709, -7.642, 22.47], [-25.756, -19.234, 22.47], [-20.667, -16.336, 22.47], [-16.47, -11.989, 24.785], [-21.69, -9.091, 24.785], [-21.428, -20.682, 24.785], [-16.338, -17.785, 24.785], [-21.559, -14.887, 24.785], [-16.404, -14.887, 24.785], [-21.625, -11.989, 24.785], [-16.536, -9.091, 24.785], [-26.582, -20.682, 24.785], [-21.493, -17.785, 24.785], [-24.169, -13.438, 24.785], [-19.08, -10.54, 24.785], [-13.991, -7.642, 24.785], [-24.038, -19.234, 24.785], [-18.949, -16.336, 24.785], [-19.014, -13.438, 24.785], [-13.925, -10.54, 24.785], [-19.146, -7.642, 24.785], [-18.883, -19.234, 24.785], [-24.104, -16.336, 24.785]]}, "structure_relaxed_by_DFT": {"cell_angstrom": [[-10.31, 0.0, 0.0], [-4.826, -14.489, 0.0], [0.0, 0.0, 30.285]], "elements": ["O", "O", "O", "O", "O", "O", "O", "O", "O", "O", "O", "O", "In", "In", "In", "In", "In", "In", "Ta", "Ta", "Ta", "Ta", "Ta", "Ta", "O", "O", "O", "O", "O", "O", "O", "O", "O", "O", "O", "O", "O", "O", "O", "O", "O", "O", "O", "O", "O", "O", "O", "O", "Ta", "Ta", "Ta", "Ta", "Ta", "Ta", "In", "In", "In", "In", "In", "In", "O", "O", "O", "O", "O", "O", "O", "O", "O", "O", "O", "O", "O", "O", "O", "O", "O", "O", "O", "O", "O", "O", "O", "O", "In", "In", "In", "In", "In", "In", "Ta", "Ta", "Ta", "Ta", "Ta", "Ta", "O", "O", "O", "O", "O", "O", "O", "O", "O", "O", "O", "O", "O", "O", "O", "O", "O", "O", "O", "O", "O", "O", "O", "O", "Ta", "Ta", "Ta", "Ta", "Ta", "Ta", "In", "In", "In", "In", "In", "In", "O", "O", "O", "O", "O", "O", "O", "O", "O", "O", "O", "O", "Pt", "Pt", "Pt", "Pt", "Pt", "Pt", "Pt", "Pt", "Pt", "Pt", "Pt", "Pt", "Pt", "Pt", "Pt", "Sn", "Sn", "Sn", "Sn", "Sn", "Pt", "Pt", "Pt", "Pt", "Pt", "Pt", "Pt", "Pt", "Pt", "Pt", "Pt", "Pt", "Pt", "Pt", "Pt", "Sn", "Sn", "Sn", "Sn", "Sn", "Pt", "Pt", "Pt", "Pt", "Pt", "Pt", "Pt", "Pt", "Pt", "Pt", "Pt", "Pt", "Pt", "Pt", "Pt", "Sn", "Sn", "Sn", "Sn", "Sn", "Pt", "Pt", "Pt", "Pt", "Pt", "Pt", "Pt", "Pt", "Pt", "Pt", "Pt", "Pt", "Pt", "Pt", "Pt", "Sn", "Sn", "Sn", "Sn", "Sn"], "positions_angstrom": [[-7.229, -8.403, 5.5], [-12.384, -8.403, 5.5], [-7.339, -3.574, 5.5], [-2.184, -3.574, 5.5], [-7.12, -13.233, 5.5], [-12.275, -13.233, 5.5], [-5.326, -6.083, 5.501], [-10.48, -6.083, 5.501], [-5.435, -1.253, 5.501], [-10.59, -1.253, 5.501], [-5.216, -10.913, 5.501], [-10.371, -10.913, 5.501], [-8.8, -9.658, 6.025], [-3.645, -9.658, 6.025], [-8.909, -4.828, 6.025], [-3.754, -4.828, 6.025], [-8.69, -14.488, 6.025], [-13.845, -14.488, 6.025], [-6.278, -7.243, 6.626], [-11.432, -7.243, 6.626], [-6.387, -2.413, 6.626], [-1.232, -2.413, 6.626], [-6.168, -12.073, 6.626], [-11.323, -12.073, 6.626], [-9.848, -8.306, 7.151], [-4.694, -8.306, 7.151], [-9.958, -3.476, 7.151], [-4.803, -3.476, 7.151], [-9.739, -13.135, 7.151], [-4.584, -13.135, 7.151], [-7.862, -6.182, 7.151], [-2.707, -6.182, 7.151], [-7.971, -1.352, 7.151], [-2.816, -1.352, 7.151], [-7.752, -11.011, 7.151], [-12.907, -11.011, 7.151], [-5.321, -6.201, 8.292], [-10.476, -6.201, 8.292], [-5.431, -1.372, 8.292], [-10.586, -1.372, 8.292], [-5.212, -11.031, 8.292], [-10.367, -11.031, 8.292], [-7.236, -8.287, 8.292], [-12.391, -8.287, 8.292], [-7.345, -3.458, 8.292], [-2.19, -3.458, 8.292], [-7.126, -13.117, 8.292], [-12.281, -13.117, 8.292], [-8.856, -7.245, 8.741], [-3.701, -7.245, 8.741], [-8.966, -2.415, 8.741], [-3.811, -2.415, 8.741], [-8.747, -12.075, 8.741], [-13.902, -12.075, 8.741], [-6.224, -9.66, 9.555], [-11.379, -9.66, 9.555], [-6.334, -4.83, 9.555], [-11.489, -4.83, 9.555], [-1.289, -0.0, 9.555], [-6.443, -0.0, 9.555], [-8.106, -5.992, 9.925], [-2.951, -5.992, 9.925], [-8.215, -1.162, 9.925], [-3.06, -1.162, 9.925], [-7.996, -10.822, 9.925], [-13.151, -10.822, 9.925], [-9.608, -8.497, 9.925], [-4.453, -8.497, 9.925], [-9.717, -3.668, 9.925], [-4.562, -3.668, 9.925], [-9.498, -13.327, 9.925], [-14.653, -13.327, 9.925], [-7.013, -8.498, 11.291], [-12.198, -8.491, 11.287], [-7.147, -3.663, 11.274], [-2.003, -3.652, 11.275], [-6.923, -13.323, 11.31], [-12.083, -13.328, 11.304], [-5.525, -6.0, 11.284], [-10.696, -5.992, 11.28], [-5.64, -1.159, 11.292], [-0.499, -1.157, 11.301], [-5.42, -10.827, 11.313], [-10.568, -10.83, 11.304], [-8.791, -9.658, 11.617], [-3.647, -9.661, 11.64], [-8.912, -4.843, 11.601], [-3.761, -4.834, 11.61], [-3.871, 0.005, 11.634], [-9.024, -0.011, 11.624], [-6.226, -7.267, 12.507], [-11.465, -7.231, 12.493], [-6.38, -2.429, 12.484], [-1.265, -2.417, 12.497], [-6.172, -12.075, 12.522], [-11.326, -12.076, 12.506], [-9.827, -8.297, 12.851], [-4.595, -8.258, 12.91], [-9.931, -3.472, 12.841], [-4.751, -3.451, 12.847], [-9.698, -13.121, 12.914], [-4.529, -13.125, 12.906], [-7.893, -6.193, 12.871], [-2.77, -6.167, 12.9], [-8.031, -1.397, 12.884], [-2.891, -1.362, 12.929], [-7.816, -11.04, 12.908], [-12.958, -11.036, 12.902], [-5.392, -6.189, 14.141], [-10.492, -6.165, 14.066], [-5.502, -1.394, 14.124], [-10.635, -1.401, 14.098], [-5.263, -11.023, 14.129], [-10.446, -11.045, 14.151], [-7.183, -8.332, 14.053], [-12.354, -8.223, 14.124], [-7.303, -3.523, 14.075], [-2.142, -3.472, 14.109], [-7.062, -13.119, 14.145], [-12.242, -13.145, 14.128], [-8.834, -7.235, 14.346], [-3.701, -7.146, 14.52], [-8.972, -2.491, 14.382], [-3.836, -2.448, 14.453], [-8.75, -12.049, 14.468], [-13.91, -12.109, 14.454], [-6.25, -9.675, 15.483], [-11.396, -9.604, 15.43], [-6.503, -4.863, 15.551], [-11.432, -4.837, 15.464], [-6.129, -14.558, 15.442], [-11.273, -14.492, 15.473], [-8.176, -6.244, 15.8], [-2.967, -5.922, 15.77], [-8.329, -1.272, 15.678], [-3.199, -1.35, 15.814], [-8.147, -10.853, 15.76], [-13.216, -10.822, 15.682], [-9.546, -8.484, 15.585], [-4.388, -8.396, 15.71], [-9.58, -3.759, 15.625], [-4.556, -3.769, 15.594], [-9.331, -13.343, 15.722], [-4.268, -13.263, 15.746], [-16.464, -11.727, 18.08], [-21.684, -9.122, 18.056], [-21.084, -20.559, 17.971], [-16.665, -17.923, 17.914], [-21.442, -14.837, 18.072], [-16.348, -14.841, 18.049], [-21.646, -12.044, 18.091], [-16.89, -8.889, 17.989], [-26.21, -20.695, 17.949], [-21.604, -17.76, 18.009], [-24.419, -13.33, 17.915], [-19.135, -10.636, 17.905], [-14.304, -8.109, 17.857], [-24.349, -18.575, 17.813], [-18.893, -16.143, 17.938], [-18.955, -13.383, 17.803], [-13.731, -10.667, 17.777], [-19.252, -7.736, 17.539], [-19.025, -19.005, 17.494], [-23.921, -15.991, 17.755], [-19.827, -11.962, 20.194], [-14.891, -9.066, 20.245], [-24.711, -20.64, 20.163], [-19.662, -17.786, 20.108], [-14.616, -14.9, 20.193], [-19.753, -14.868, 20.24], [-14.687, -11.926, 20.207], [-19.879, -9.021, 20.166], [-19.574, -20.662, 20.186], [-24.96, -17.748, 20.231], [-17.262, -13.391, 20.208], [-22.472, -10.5, 20.267], [-17.381, -7.461, 20.202], [-17.096, -19.326, 20.186], [-22.335, -16.298, 20.244], [-22.527, -13.42, 20.179], [-17.414, -10.45, 20.2], [-12.424, -7.606, 20.02], [-22.402, -19.185, 20.066], [-17.223, -16.34, 20.176], [-18.092, -14.871, 22.404], [-23.312, -11.973, 22.404], [-18.223, -9.075, 22.404], [-17.96, -20.667, 22.404], [-23.181, -17.769, 22.404], [-18.157, -11.973, 22.404], [-13.068, -9.075, 22.404], [-23.115, -20.667, 22.404], [-18.026, -17.769, 22.404], [-23.246, -14.871, 22.404], [-20.702, -13.422, 22.404], [-15.613, -10.524, 22.404], [-20.833, -7.626, 22.404], [-20.57, -19.218, 22.404], [-15.481, -16.32, 22.404], [-15.547, -13.422, 22.404], [-20.767, -10.524, 22.404], [-15.678, -7.626, 22.404], [-25.725, -19.218, 22.404], [-20.636, -16.32, 22.404], [-16.439, -11.973, 24.719], [-21.659, -9.075, 24.719], [-21.397, -20.667, 24.719], [-16.308, -17.769, 24.719], [-21.528, -14.871, 24.719], [-16.373, -14.871, 24.719], [-21.594, -11.973, 24.719], [-16.504, -9.075, 24.719], [-26.552, -20.667, 24.719], [-21.462, -17.769, 24.719], [-24.138, -13.422, 24.719], [-19.049, -10.524, 24.719], [-13.96, -7.626, 24.719], [-24.007, -19.218, 24.719], [-18.918, -16.32, 24.719], [-18.983, -13.422, 24.719], [-13.894, -10.524, 24.719], [-19.115, -7.626, 24.719], [-18.852, -19.218, 24.719], [-24.073, -16.32, 24.719]]}, "run_times": ["search of a film's placings with PET-MAD (224 atoms): 284 s on 16 vCPUs (Intel Xeon).", "r²SCAN+rVV10 relaxation of a slab (224 atoms): 628 s on 60 vCPUs (AMD EPYC).", "r²SCAN+rVV10 relaxation of a slab, 4 runs (80 to 144 atoms): 132 to 1,292 s each on 16 vCPUs (AMD EPYC, Intel Xeon).", "r²SCAN+rVV10 levels of a slab (224 atoms): 118 s on 60 vCPUs (AMD EPYC)."]}